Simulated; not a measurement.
{"material": "I4/mcm CuAl₂(101) on Pnnm NiSb₂(010)", "family": "joints between two conductors", "design": {"substrate": "NiSb2", "film": "CuAl2", "fit": 1}, "method": "One abrupt interface between two stoichiometric slabs in vacuum, at 0 K, with the film strained to the substrate. Indices are on the axes of each space group's standard setting. Each crystal was relaxed beforehand in r²SCAN+rVV10 in VASP. The learned potential PET-MAD ranked its faces and endings, and with D3 chose the arrangement, and but for magnetic metals and some other magnets set the film's thinning and inner displacements and each slab's far face, which DFT holds as they are. r²SCAN+rVV10 in our DFT code (PAW, 480 eV, dipole correction) relaxed up to 6 Å on each side of the interface, and the same atoms of each slab alone, for up to three pairs of endings. The values are those of the pair with the highest work of separation less the cost of its two cuts, which is the potential's less what the bare slabs gain in DFT.", "check_against_measurements": {"summary": "The works were compared with published values for 30 pairs. The 6 pairs of solid elements, whose values rest on estimated surface energies, were 0.27 J/m² off (root mean square), but the 24 of a metal on a carbide, nitride or boride, mostly measured as liquid drops and then raised by 28% (the median by which the solid metals' calculated surface energies exceed their liquids' measured surface tensions), were 1.3 J/m² too high on average, and their differences hardly beat predicting none (1.15 against 1.26 J/m²). The work functions of 41 faces, nearly all of elements, were 0.31 eV off, and 0.11 eV too low on average. Works between other compounds, and the distance, are unchecked. About a fifth of the library was added after this comparison: most of its magnets, ordered alloys and semimetals, every crystal of over 24 atoms, and those with Pr, Nd or a noble gas.", "properties": {"work of separation": {"bar": "missed, with an error in a change of 1.18 J/m², against a bar of 0.45 and 1.44 for predicting no change", "least_change_taken_as_resolved": "1.45 J/m²"}, "contact potential": {"bar": "missed, with an error in a change of 0.41 eV, against a bar of 0.30 and 0.82 for predicting no change", "least_change_taken_as_resolved": "0.45 eV"}}}, "warnings": ["Nothing tests whether the two crystals would react, or whether this interface could be grown. Other faces, endings or oxygen contents can give very different values."], "caution": "Some of these results are doubtful; see the notes after them.", "substrate": {"formula": "NiSb2", "space_group": "Pnnm", "lattice_lengths_A": [5.172, 6.294, 3.848], "face": "(010)", "cells_in_the_ending": 1, "outer_planes_before_relaxing": "Sb, Ni at 0.9 Å, Sb at 1.8 Å", "bare_work_function_eV": 4.7}, "film": {"formula": "CuAl2", "space_group": "I4/mcm", "lattice_lengths_A": [5.99, 5.99, 4.791], "face": "(101)", "cells_in_the_ending": 1, "outer_planes_before_relaxing": "Al, Cu at 0.3 Å, Al at 0.7 Å, Al at 1.9 Å", "note": "The lattice lengths are the unstrained crystal's, and the bare levels the strained film's.", "bare_work_function_eV": 4.6}, "fit": "5 cells of CuAl₂(101) on 6 of NiSb₂(010), with [10-1] along [001], in 119.4 Å² and 177 atoms; the film is strained by +3.6% and +0.3% in the plane and −1.7% along its normal", "values": {"work_of_separation_J_per_m2": 1.59, "shortest_distance_across_A": 2.44, "contact_potential_eV": -0.11}, "standard_errors": {}, "definitions": {"work_of_separation_J_per_m2": "The energy to part the interface into two relaxed slabs, with the film still strained.", "shortest_distance_across_A": "The shortest distance between an atom of the substrate and one of the film.", "contact_potential_eV": "The film's work function less the substrate's, on the bare faces that join."}, "search": ["the learned potential PET-MAD, with D3's dispersion, relaxed 32 placings, and has a work of separation of 1.68 J/m² for this one", "NiSb₂ ends, before relaxing and in one cell of its face, in Sb, Ni at 0.9 Å, Sb at 1.8 Å", "CuAl₂ ends, before relaxing and in one cell of its face, in Al, Cu at 0.3 Å, Al at 0.7 Å, Al at 1.9 Å"], "other_endings": [], "bonding": "shortest distance across 2.44 Å (Al–Ni, the film's atom first); contacts within 1.17 times their covalent radii and 0.7 Å of both atoms' shortest: Al–Ni 5.0 per nm² at 2.44–2.80 Å, Cu–Sb 5.0 per nm² at 2.45–3.14 Å, Al–Sb 6.7 per nm² at 2.70–3.02 Å, Cu–Ni 1.7 per nm² at 2.83 Å", "structure": {"cell_A": [[-7.696, 0.0, 0.0], [-3.848, -15.516, 0.0], [0.0, 0.0, 38.4]], "symbols": "Sb Ni Sb Sb Ni Sb Sb Ni Sb Sb Ni Sb Sb Ni Sb Sb Ni Sb Sb Ni Sb Sb Ni Sb Sb Ni Sb Sb Ni Sb Sb Ni Sb Sb Ni Sb Sb Ni Sb Sb Ni Sb Sb Ni Sb Sb Ni Sb Sb Ni Sb Sb Ni Sb Sb Ni Sb Sb Ni Sb Sb Ni Sb Sb Ni Sb Sb Ni Sb Sb Ni Sb Al Cu Al Al Cu Al Al Cu Al Al Cu Al Al Cu Al Al Cu Al Al Cu Al Al Cu Al Al Cu Al Al Cu Al Al Cu Al Al Cu Al Al Cu Al Al Cu Al Al Cu Al Al Cu Al Al Cu Al Al Cu Al Al Cu Al Al Cu Al Al Cu Al Al Cu Al Al Cu Al Al Cu Al Al Cu Al Al Cu Al Al Cu Al Al Cu Al Al Cu Al Al Cu Al Al Cu Al Al Cu Al Al Cu Al Al Cu Al Al Cu Al", "substrate_atoms": 72, "positions_from_the_learned_potential_A": [[-7.7, -6.63, 7.08], [-5.77, -7.81, 8.19], [-7.7, -9.38, 8.72], [-5.77, -6.6, 10.31], [-7.7, -10.34, 11.16], [-5.77, -8.89, 12.03], [-7.72, -6.35, 13.4], [-5.77, -7.75, 14.32], [-7.68, -9.19, 15.21], [-5.85, -6.49, 16.53], [-7.57, -10.37, 17.49], [-5.57, -8.73, 18.28], [-7.7, -1.45, 7.08], [-5.77, -2.64, 8.19], [-7.7, -4.21, 8.72], [-5.77, -1.43, 10.31], [-7.7, -5.17, 11.16], [-5.77, -3.72, 12.03], [-7.71, -1.14, 13.4], [-5.79, -2.6, 14.26], [-7.73, -4.05, 15.11], [-5.79, -1.36, 16.42], [-7.78, -5.12, 17.41], [-5.95, -3.58, 18.09], [-3.85, -6.63, 7.08], [-9.62, -7.81, 8.19], [-3.85, -9.38, 8.72], [-1.92, -6.6, 10.31], [-3.85, -10.34, 11.16], [-9.62, -8.89, 12.03], [-3.84, -6.32, 13.43], [-1.95, -7.76, 14.36], [-3.86, -9.22, 15.26], [-1.99, -6.61, 16.7], [-3.82, -10.46, 17.61], [-9.54, -9.09, 18.41], [-3.85, -1.45, 7.08], [-1.93, -2.64, 8.19], [-3.85, -4.21, 8.72], [-1.92, -1.43, 10.31], [-3.85, -5.17, 11.16], [-1.92, -3.72, 12.03], [-3.84, -1.17, 13.37], [-1.92, -2.59, 14.28], [-3.84, -4.03, 15.18], [-1.84, -1.51, 16.59], [-3.93, -5.08, 17.5], [-1.94, -3.73, 18.5], [-7.7, -11.8, 7.08], [-5.77, -12.98, 8.19], [-7.7, -14.55, 8.72], [-5.77, -11.77, 10.31], [-7.7, -15.51, 11.16], [-5.77, -14.07, 12.03], [-7.67, -11.44, 13.43], [-5.75, -12.91, 14.31], [-7.65, -14.39, 15.07], [-5.72, -11.83, 16.66], [-3.79, -0.15, 17.28], [-5.82, -14.22, 18.28], [-3.85, -11.8, 7.08], [-9.62, -12.98, 8.19], [-3.85, -14.55, 8.72], [-9.62, -11.77, 10.31], [-3.85, -15.51, 11.16], [-9.62, -14.07, 12.03], [-3.84, -11.46, 13.43], [-9.6, -12.91, 14.29], [-3.85, -14.36, 15.14], [-9.57, -11.71, 16.53], [-11.53, -15.51, 17.43], [-9.44, -14.15, 17.96], [-8.79, -15.06, 31.32], [-3.16, -1.19, 31.1], [-5.51, -2.24, 30.69], [-6.97, -0.16, 29.6], [-1.54, -1.23, 29.24], [-3.84, -0.19, 28.84], [-5.3, -2.24, 27.76], [-7.67, -1.21, 27.39], [-2.32, -2.23, 27.05], [-3.75, -0.2, 25.93], [-6.11, -1.2, 25.58], [-4.62, -3.3, 25.22], [-2.2, -2.2, 24.07], [-4.52, -1.22, 23.71], [-6.83, -2.24, 23.36], [-4.36, -3.25, 22.15], [-2.94, -1.15, 21.75], [-5.33, -0.14, 21.61], [-6.59, -2.2, 20.39], [-1.27, -1.32, 19.79], [-3.97, -1.33, 19.44], [-1.1, -2.65, 31.32], [-7.01, -4.29, 31.1], [-1.66, -5.34, 30.69], [-3.12, -3.26, 29.6], [-5.38, -4.33, 29.24], [-7.69, -3.29, 28.84], [-1.46, -5.34, 27.76], [-3.82, -4.31, 27.39], [-6.17, -5.33, 27.05], [-7.6, -3.3, 25.93], [-2.26, -4.31, 25.58], [-8.47, -6.4, 25.22], [-6.07, -5.31, 24.11], [-8.39, -4.29, 23.72], [-3.1, -5.36, 23.51], [-8.31, -6.43, 22.37], [-6.74, -4.3, 21.84], [-1.22, -3.02, 21.57], [-2.62, -5.16, 20.91], [-4.91, -4.65, 20.11], [-7.41, -5.68, 19.76], [-8.79, -8.85, 31.32], [-7.01, -10.5, 31.1], [-9.35, -11.55, 30.69], [-3.12, -9.47, 29.6], [-5.38, -10.54, 29.24], [-7.69, -9.5, 28.84], [-9.15, -11.55, 27.76], [-3.82, -10.52, 27.39], [-6.17, -11.53, 27.05], [-7.6, -9.51, 25.93], [-9.96, -10.51, 25.58], [-8.47, -12.61, 25.22], [-6.09, -11.49, 24.11], [-8.45, -10.5, 23.72], [-3.12, -11.49, 23.38], [-8.36, -12.61, 22.4], [-6.91, -10.5, 21.85], [-9.38, -9.57, 21.52], [-3.11, -11.47, 20.04], [-5.47, -10.76, 19.83], [-7.96, -11.38, 19.71], [-4.95, -5.75, 31.32], [-3.16, -7.39, 31.1], [-5.51, -8.44, 30.69], [-6.97, -6.36, 29.6], [-9.23, -7.43, 29.24], [-3.84, -6.39, 28.84], [-5.3, -8.44, 27.76], [-7.67, -7.41, 27.39], [-2.32, -8.43, 27.05], [-3.75, -6.4, 25.93], [-6.11, -7.41, 25.58], [-4.62, -9.51, 25.22], [-2.21, -8.42, 24.1], [-4.55, -7.46, 23.77], [-6.88, -8.49, 23.42], [-4.55, -9.53, 22.05], [-3.09, -7.46, 21.9], [-5.41, -6.48, 21.67], [-6.98, -8.39, 20.6], [-9.18, -7.33, 20.2], [-3.87, -6.83, 19.27], [-4.95, -11.96, 31.32], [-10.86, -13.6, 31.1], [-5.51, -14.65, 30.69], [-6.97, -12.57, 29.6], [-9.23, -13.64, 29.24], [-3.84, -12.6, 28.84], [-5.3, -14.65, 27.76], [-7.67, -13.62, 27.39], [-10.02, -14.64, 27.05], [-3.75, -12.61, 25.93], [-6.11, -13.61, 25.58], [-0.77, -0.2, 25.22], [-9.91, -14.64, 24.12], [-4.56, -13.6, 23.78], [-6.87, -14.68, 23.45], [-0.67, -0.22, 22.29], [-10.79, -13.64, 21.93], [-5.27, -12.44, 21.61], [-6.91, -14.36, 20.74], [-9.18, -13.41, 20.28], [-11.22, -14.96, 19.87]], "relaxed_positions_A": [[-7.7, -6.63, 7.08], [-5.77, -7.81, 8.19], [-7.7, -9.38, 8.72], [-5.77, -6.6, 10.31], [-7.7, -10.34, 11.16], [-5.77, -8.89, 12.03], [-7.73, -6.32, 13.4], [-5.78, -7.73, 14.31], [-7.71, -9.16, 15.21], [-5.88, -6.48, 16.54], [-7.61, -10.36, 17.46], [-5.65, -8.77, 18.27], [-7.7, -1.45, 7.08], [-5.77, -2.64, 8.19], [-7.7, -4.21, 8.72], [-5.77, -1.43, 10.31], [-7.7, -5.17, 11.16], [-5.77, -3.72, 12.03], [-7.71, -1.11, 13.4], [-5.79, -2.59, 14.24], [-7.74, -4.02, 15.1], [-5.81, -1.37, 16.41], [-7.81, -5.07, 17.4], [-5.95, -3.58, 18.11], [-3.85, -6.63, 7.08], [-9.62, -7.81, 8.19], [-3.85, -9.38, 8.72], [-1.92, -6.6, 10.31], [-3.85, -10.34, 11.16], [-9.62, -8.89, 12.03], [-3.85, -6.28, 13.44], [-1.96, -7.74, 14.33], [-3.87, -9.19, 15.25], [-2.0, -6.58, 16.66], [-3.84, -10.42, 17.58], [-9.55, -9.06, 18.41], [-3.85, -1.45, 7.08], [-1.93, -2.64, 8.19], [-3.85, -4.21, 8.72], [-1.92, -1.43, 10.31], [-3.85, -5.17, 11.16], [-1.92, -3.72, 12.03], [-3.86, -1.15, 13.37], [-1.93, -2.57, 14.25], [-3.85, -4.0, 15.2], [-1.85, -1.48, 16.53], [-3.93, -5.08, 17.54], [-1.96, -3.66, 18.52], [-7.7, -11.8, 7.08], [-5.77, -12.98, 8.19], [-7.7, -14.55, 8.72], [-5.77, -11.77, 10.31], [-7.7, -15.51, 11.16], [-5.77, -14.07, 12.03], [-7.68, -11.42, 13.43], [-5.77, -12.89, 14.3], [-7.67, -14.37, 15.06], [-5.74, -11.84, 16.67], [-3.81, -0.13, 17.26], [-5.83, -14.26, 18.29], [-3.85, -11.8, 7.08], [-9.62, -12.98, 8.19], [-3.85, -14.55, 8.72], [-9.62, -11.77, 10.31], [-3.85, -15.51, 11.16], [-9.62, -14.07, 12.03], [-3.85, -11.43, 13.44], [-9.61, -12.9, 14.26], [-3.85, -14.33, 15.14], [-9.6, -11.71, 16.51], [-11.54, -15.5, 17.41], [-9.46, -14.14, 17.98], [-8.68, -15.04, 31.37], [-3.04, -1.17, 31.15], [-5.39, -2.22, 30.74], [-6.85, -0.14, 29.65], [-1.42, -1.21, 29.29], [-3.73, -0.17, 28.89], [-5.19, -2.22, 27.81], [-7.55, -1.19, 27.44], [-2.2, -2.21, 27.1], [-3.63, -0.18, 25.98], [-5.99, -1.18, 25.62], [-4.5, -3.28, 25.27], [-2.11, -2.16, 24.1], [-4.45, -1.19, 23.76], [-6.79, -2.21, 23.4], [-4.35, -3.27, 22.2], [-2.94, -1.15, 21.79], [-5.32, -0.14, 21.66], [-6.6, -2.23, 20.45], [-1.27, -1.34, 19.9], [-3.96, -1.27, 19.44], [-0.98, -2.63, 31.37], [-6.89, -4.27, 31.15], [-1.54, -5.32, 30.74], [-3.0, -3.24, 29.65], [-5.27, -4.31, 29.29], [-7.57, -3.27, 28.89], [-1.34, -5.32, 27.81], [-3.7, -4.29, 27.44], [-6.05, -5.31, 27.1], [-7.48, -3.28, 25.98], [-2.14, -4.29, 25.62], [-8.35, -6.38, 25.27], [-5.97, -5.27, 24.15], [-8.29, -4.27, 23.79], [-3.0, -5.34, 23.55], [-8.28, -6.4, 22.38], [-6.73, -4.3, 21.88], [-1.26, -3.11, 21.62], [-2.69, -5.2, 20.89], [-4.97, -4.66, 20.13], [-7.51, -5.56, 19.77], [-8.68, -8.84, 31.37], [-6.89, -10.48, 31.15], [-9.24, -11.53, 30.74], [-3.0, -9.45, 29.65], [-5.27, -10.52, 29.29], [-7.57, -9.48, 28.89], [-9.03, -11.53, 27.81], [-3.7, -10.5, 27.44], [-6.05, -11.52, 27.1], [-7.48, -9.49, 25.98], [-9.84, -10.49, 25.62], [-8.35, -12.59, 25.27], [-5.99, -11.44, 24.13], [-8.37, -10.49, 23.76], [-3.05, -11.48, 23.43], [-8.33, -12.59, 22.4], [-6.88, -10.48, 21.86], [-9.34, -9.55, 21.58], [-3.09, -11.44, 20.08], [-5.42, -10.72, 19.9], [-7.96, -11.34, 19.71], [-4.83, -5.73, 31.37], [-3.04, -7.37, 31.15], [-5.39, -8.42, 30.74], [-6.85, -6.34, 29.65], [-9.11, -7.41, 29.29], [-3.73, -6.37, 28.89], [-5.19, -8.42, 27.81], [-7.55, -7.39, 27.44], [-2.2, -8.41, 27.1], [-3.63, -6.38, 25.98], [-5.99, -7.39, 25.62], [-4.5, -9.49, 25.27], [-2.12, -8.4, 24.15], [-4.48, -7.41, 23.83], [-6.83, -8.44, 23.45], [-4.5, -9.52, 22.15], [-3.04, -7.46, 21.98], [-5.38, -6.46, 21.72], [-6.97, -8.34, 20.63], [-9.19, -7.33, 20.22], [-3.91, -6.87, 19.28], [-4.83, -11.94, 31.37], [-10.74, -13.58, 31.15], [-5.39, -14.63, 30.74], [-6.85, -12.55, 29.65], [-9.11, -13.62, 29.29], [-3.73, -12.58, 28.89], [-5.19, -14.63, 27.81], [-7.55, -13.6, 27.44], [-9.9, -14.62, 27.1], [-3.63, -12.59, 25.98], [-5.99, -13.6, 25.62], [-0.65, -0.18, 25.27], [-9.83, -14.6, 24.17], [-4.48, -13.58, 23.83], [-6.81, -14.64, 23.48], [-0.64, -0.22, 22.31], [-10.76, -13.64, 21.95], [-5.24, -12.44, 21.67], [-6.89, -14.35, 20.77], [-9.15, -13.4, 20.29], [-11.19, -15.01, 19.87]], "largest_force_eV_per_A": 0.027}, "notes_on_the_results": {"warnings": ["The joined cell has rearranged, moving an atom of Al in CuAl₂ by 1.6 Å, and another search could end elsewhere."]}, "run_times": ["structure search with the learned potential PET-MAD and D3 (177 atoms): 304 s on 16 vCPUs (AMD EPYC).", "r²SCAN+rVV10 relaxation of a slab in our DFT code, 3 runs (72 to 177 atoms): 84 to 499 s each on 16 vCPUs (AMD EPYC).", "r²SCAN+rVV10 single point of a slab in our DFT code, 3 runs (72 to 177 atoms): 59 to 448 s each on 16 vCPUs (AMD EPYC, Intel Xeon)."]}